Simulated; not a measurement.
{"formula": "MnAu12Al6", "space_group": "R-3", "property": "orbital make-up of the electronic states", "method": {"name": "r²SCAN, with Löwdin's projections of the states", "program": "our DFT code", "known_error": "In our tests on 61 crystals, our DFT code and VASP agreed within 0.05 eV on a centre and 1 point on a share nine times in ten, but another choice of orbitals often changes a share by 10 to 60% of itself, and typically moves a centre by 0.1 eV, or by 0.3 for an early metal's d and 0.7 for a metal's p."}, "notes": ["Our DFT code projects the states on free atoms' orbitals, made orthogonal by Löwdin's method, and our own script averages over energy, so counts and shares are approximate.", "A shell's centre is the mean energy of the middle 80% of its filled states, over all its element's atoms, and its marks are the means around their 10% and 90% points. Its count includes its share of the bonds, so a formally empty shell has one too.", "Energies are from the Fermi level, and states are counted down to −12 eV, or −17 for Al 3p. A shell may have gaps between its marks, so its centre is a mean and needn't be a level. Weight in a distant band can pull a mark far out, and the centre too.", "Densities of states are of both spins, and are converged to about 5%, except beside narrow peaks and in dips. Those at the Fermi level are averaged over about 0.1 eV, so beside a steep edge they take in its tail.", "These states are calculated without spin–orbit coupling, which would split Au 5d.", "The remaining notes are on the crystal's structure and ground state.", "r²SCAN can give a metal moments that are too large, or that the real one lacks, and can choose the wrong order."], "caution": "Some of these results are doubtful; see the notes after them.", "values": {"filled_shells": {"Mn 3d": {"electrons_per_atom": 5.4, "centre_eV": -3.67, "lower_mark_eV": -5.7, "upper_mark_eV": -2.2}, "Au 5d": {"electrons_per_atom": 9.7, "centre_eV": -5.09, "lower_mark_eV": -6.8, "upper_mark_eV": -3.4}, "Al 3p": {"electrons_per_atom": 2.4, "centre_eV": -4.2, "lower_mark_eV": -7.9, "upper_mark_eV": -0.6}}, "states_at_the_fermi_level_per_eV_per_atom": 0.31, "mean_states_per_eV_per_atom_in_ranges_from_the_fermi_level": {"−1.5 to 0 eV": 0.31, "−0.3 to 0 eV": 0.34, "0 to 0.3 eV": 0.29, "0 to 1.5 eV": 0.27}, "shares_at_the_fermi_level_percent": {"Al 3p": 38, "Au 5d": 16, "Mn 3d": 3, "the rest": 43}, "states_at_the_fermi_level_per_eV_per_atom_of_its_element": {"Mn 3d": 0.18, "Au 5d": 0.077, "Al 3p": 0.38}}, "structure": {"cell": {"a": 11.863, "c": 8.22}, "sites": [["Mn", "3a", 0, 0, 0], ["Au", "18f", 0.0514, 0.2471, 0.9257], ["Au", "18f", 0.057, 0.2011, 0.2819], ["Al", "18f", 0.0663, 0.24, 0.5895]], "relaxed_in": "r²SCAN", "starting_structure": "a calculated one from the Alexandria database"}, "ground_state": {"method": "r²SCAN", "program": "our DFT code", "energy_above_hull_meV_per_atom": 49, "magnetic_order": "ferromagnetic", "kind_of_order_is_decided_in_this_method": false}, "notes_on_the_results": {"notes": ["Within 1.5 eV of the Fermi level the density of states, per eV and atom and averaged over about 0.1 eV, is highest (0.46) at the upper end of that range. Within 1.5 eV of the Fermi level it is lowest (0.22) at +0.70 eV.", "The rest of the states lies in shells that aren't named, such as most elements' outer s, or in no orbital, as between the atoms. At the Fermi level it is so large that the named shells are a poor description. Most metals' empty p shells aren't projected on, so their neighbours' counts and shares take in part of that weight.", "The remaining notes are on the crystal's structure and ground state.", "The magnetic order is undecided, since the lowest states are too close to rank with confidence."]}, "run_times": {"this_property": ["Our DFT code, r²SCAN single point with density of states, 2 runs (19 atoms, 10×10×10 k-mesh for the density of states, spin-polarised): 2.6 min (6×6×6 k-mesh) and 4.7 min (9×9×9 k-mesh) on 16 vCPUs (Intel Xeon)."]}}